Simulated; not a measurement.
{"formula": "HfZrRh2Cu2In2", "space_group": "P-4m2", "property": "plasma frequency and Fermi velocity", "method": {"name": "r²SCAN", "program": "The DFT code and BoltzTraP2 26.3.1", "known_error": "In our tests on 28 metals, its plasma frequencies missed the measured ones by 13% in the median and were mostly too high, most of all in the magnets Fe and FeSn, at 1.7 and 2.6 times the measured."}, "notes": ["BoltzTraP2 interpolated the bands from 144 irreducible k-points. The sums over the Fermi surface are at 300 K, without spin–orbit coupling. The plasma frequency is Drude's, unscreened. All electrons are taken to have one mean free path λ, which isn't calculated. Correlations that make electrons heavier are left out."], "structure": {"cell": {"a": 4.547, "c": 6.439}, "sites": [["Hf", "1a", 0, 0, 0], ["Zr", "1c", 0.5, 0.5, 0.5], ["Rh", "2g", 0, 0.5, 0.2469], ["Cu", "2g", 0, 0.5, 0.7545], ["In", "1b", 0.5, 0.5, 0], ["In", "1d", 0, 0, 0.5]], "relaxed_in": "r²SCAN", "starting_structure": "a calculated one from the Open Quantum Materials Database"}, "values": {"plasma_frequency_eV": 4.07, "rms_fermi_velocity_1e5_m_per_s": 4.21, "resistivity_times_mean_free_path_1e-16_ohm_m2": 12.8, "lowest_plasma_frequency_eV": 4.05, "highest_plasma_frequency_eV": 4.11, "resistivity_times_mean_free_path_along_best_axis_1e-16_ohm_m2": 12.8, "resistivity_times_mean_free_path_along_worst_axis_1e-16_ohm_m2": 12.8}, "ground_state": {"method": "r²SCAN", "program": "dft", "energy_above_hull_meV_per_atom": 67, "magnetic_order": "none"}, "notes_on_the_results": {"notes": ["The plasma frequency is 4.05 eV in the ab plane and 4.11 along c, with a root mean square of 4.07. On their own k-mesh, these sums have 0.60 states per eV and atom at the Fermi level."]}, "run_times": {"this_property": ["r²SCAN single point with band energies, 2 runs (8 atoms, 360 k-points): 20 s (bands at 60 k-points) and 31 s (bands at 144 k-points) on 4 vCPUs (AMD EPYC).", "r²SCAN single point with band energies (8 atoms, 360 k-points, bands at 320 k-points): 19 s on 16 vCPUs (AMD EPYC).", "BoltzTraP2, band interpolation and Boltzmann transport, 2 runs (8 atoms, 6 bands): 3 s (60 irreducible k-points) and 3 s (144 irreducible k-points) on 4 vCPUs (AMD EPYC).", "Together these used 8.9 vCPU-minutes."]}}